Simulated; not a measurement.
{"series": "A free film of a compound in the phase tetragonal (P4₂/nmc) with (101) faces, 6 layers of cations thick, in a 1×2 cell, at its crystal's own lattice, bare", "what_changes": "the compound", "about": "These values are gathered from the members' own records, and the series may have further members that aren't given here. A pair of members is compared in the methods that have both. The methods disagree on it if two put it in opposite orders, each by more than any stated margin, and it's otherwise too close to tell if one is within that margin. Signs are counted likewise. A percentage is null where the mean size is within the margin. Agreement between methods doesn't show that they're right.", "quantities": [{"quantity": "the mean surface energy of its two faces, in J/m²", "methods_and_checks": ["Single points, in VASP unless another code is named, on r²SCAN+rVV10 structures that the learned potential PET-MAD searched, at 0 K with static nuclei. One-shot HSE06 is HSE06's energy and levels on r²SCAN+rVV10's orbitals, without self-consistency. r²SCAN+rVV10's bare surface energies, as means over Wulff shapes, against 17 measured on oxides, nearly all by calorimetry on powders: 28% off on average (our mark is 25%), and 7 are too large in size; the changes between them are 79% off (mark 50%), and 37 of 49 go the right way. This missed our marks. The measurements disagree too: monoclinic ZrO2 has 3.45 J/m² by its heat of solution (Radha et al., 2009), and 1.93 by that of adsorbing water (Drazin and Castro, 2015). r²SCAN+rVV10's shifts of the outer atoms, against 18 from diffraction on TiO2, Al2O3, MgO and ZnO: 64% off on average (our mark is 40%), and 12 are too large in size; 16 of 18 have the right sign. This missed our marks. A search with twice the effort, from another seed, found a lower form, by over 0.02 J/m², in 0 of 40 bare films that keep their phase. The largest gain was 0.00 J/m², or 0% of their mean surface energy. The records give the forms so found, but a film with no such start may have missed as much."], "members": [{"member": "HfO2", "note": "A film that we count as having left this phase is 0.06 J/m² lower in r²SCAN+rVV10.", "r²SCAN+rVV10": 1.545, "r²SCAN": 1.297, "PBEsol": 1.224, "LDA": 1.46, "one-shot HSE06": 1.169}, {"member": "ZrO2", "r²SCAN+rVV10": 1.444, "r²SCAN": 1.216, "PBEsol": 1.165, "LDA": 1.393, "one-shot HSE06": 1.122}, {"member": "Hf0.5Zr0.5O2", "note": "A film that we count as having left this phase is 0.01 J/m² lower in r²SCAN+rVV10.", "r²SCAN+rVV10": 1.488, "r²SCAN": 1.25, "PBEsol": 1.191, "LDA": 1.423, "one-shot HSE06": 1.14}], "agreement": {"margin": 0.02, "all methods": {"on_each_member's_sign": {"agree": 3, "disagree": 0}, "on_each_pair's_order": {"agree": 2, "disagree": 0, "too_close_to_tell": 1}}, "r²SCAN against r²SCAN+rVV10": {"on_each_member's_sign": {"agree": 3, "disagree": 0}, "on_each_pair's_order": {"agree": 3, "disagree": 0}, "mean_difference": -0.238, "mean_absolute_difference_as_percent_of_the_mean_size": 15.9, "mean_absolute_difference_in_changes_between_members_as_percent_of_their_mean_size": 19.8}, "PBEsol against r²SCAN+rVV10": {"on_each_member's_sign": {"agree": 3, "disagree": 0}, "on_each_pair's_order": {"agree": 3, "disagree": 0}, "mean_difference": -0.299, "mean_absolute_difference_as_percent_of_the_mean_size": 20.0, "mean_absolute_difference_in_changes_between_members_as_percent_of_their_mean_size": 41.6}, "LDA against r²SCAN+rVV10": {"on_each_member's_sign": {"agree": 3, "disagree": 0}, "on_each_pair's_order": {"agree": 3, "disagree": 0}, "mean_difference": -0.067, "mean_absolute_difference_as_percent_of_the_mean_size": 4.5, "mean_absolute_difference_in_changes_between_members_as_percent_of_their_mean_size": 33.7}, "one-shot HSE06 against r²SCAN+rVV10": {"on_each_member's_sign": {"agree": 3, "disagree": 0}, "on_each_pair's_order": {"agree": 2, "disagree": 0, "too_close_to_tell": 1}, "mean_difference": -0.349, "mean_absolute_difference_as_percent_of_the_mean_size": 23.4, "mean_absolute_difference_in_changes_between_members_as_percent_of_their_mean_size": 53.5}}}, {"quantity": "the film's energy over the compound's usual crystal, in meV per cation", "methods_and_checks": ["Single points, in VASP unless another code is named, on r²SCAN+rVV10 structures that the learned potential PET-MAD searched, at 0 K with static nuclei. One-shot HSE06 is HSE06's energy and levels on r²SCAN+rVV10's orbitals, without self-consistency. r²SCAN+rVV10's bare surface energies, as means over Wulff shapes, against 17 measured on oxides, nearly all by calorimetry on powders: 28% off on average (our mark is 25%), and 7 are too large in size; the changes between them are 79% off (mark 50%), and 37 of 49 go the right way. This missed our marks. The measurements disagree too: monoclinic ZrO2 has 3.45 J/m² by its heat of solution (Radha et al., 2009), and 1.93 by that of adsorbing water (Drazin and Castro, 2015). r²SCAN+rVV10's shifts of the outer atoms, against 18 from diffraction on TiO2, Al2O3, MgO and ZnO: 64% off on average (our mark is 40%), and 12 are too large in size; 16 of 18 have the right sign. This missed our marks. A search with twice the effort, from another seed, found a lower form, by over 0.02 J/m², in 0 of 40 bare films that keep their phase. The largest gain was 0.00 J/m², or 0% of their mean surface energy. The records give the forms so found, but a film with no such start may have missed as much."], "members": [{"member": "HfO2", "note": "A film that we count as having left this phase is 0.06 J/m² lower in r²SCAN+rVV10.", "r²SCAN+rVV10": 487.0, "r²SCAN": 449.1, "PBEsol": 419.5, "LDA": 454.0, "one-shot HSE06": 427.4}, {"member": "ZrO2", "r²SCAN+rVV10": 402.5, "r²SCAN": 367.5, "PBEsol": 354.3, "LDA": 384.3, "one-shot HSE06": 362.0}, {"member": "Hf0.5Zr0.5O2", "note": "A film that we count as having left this phase is 0.01 J/m² lower in r²SCAN+rVV10.", "r²SCAN+rVV10": 443.9, "r²SCAN": 407.2, "PBEsol": 385.9, "LDA": 418.3, "one-shot HSE06": 393.3}], "agreement": {"margin": 3.0, "all methods": {"on_each_member's_sign": {"agree": 3, "disagree": 0}, "on_each_pair's_order": {"agree": 3, "disagree": 0}}, "r²SCAN against r²SCAN+rVV10": {"on_each_member's_sign": {"agree": 3, "disagree": 0}, "on_each_pair's_order": {"agree": 3, "disagree": 0}, "mean_difference": -36.5, "mean_absolute_difference_as_percent_of_the_mean_size": 8.2, "mean_absolute_difference_in_changes_between_members_as_percent_of_their_mean_size": 3.4}, "PBEsol against r²SCAN+rVV10": {"on_each_member's_sign": {"agree": 3, "disagree": 0}, "on_each_pair's_order": {"agree": 3, "disagree": 0}, "mean_difference": -57.9, "mean_absolute_difference_as_percent_of_the_mean_size": 13.0, "mean_absolute_difference_in_changes_between_members_as_percent_of_their_mean_size": 22.8}, "LDA against r²SCAN+rVV10": {"on_each_member's_sign": {"agree": 3, "disagree": 0}, "on_each_pair's_order": {"agree": 3, "disagree": 0}, "mean_difference": -25.6, "mean_absolute_difference_as_percent_of_the_mean_size": 5.8, "mean_absolute_difference_in_changes_between_members_as_percent_of_their_mean_size": 17.5}, "one-shot HSE06 against r²SCAN+rVV10": {"on_each_member's_sign": {"agree": 3, "disagree": 0}, "on_each_pair's_order": {"agree": 3, "disagree": 0}, "mean_difference": -50.2, "mean_absolute_difference_as_percent_of_the_mean_size": 11.3, "mean_absolute_difference_in_changes_between_members_as_percent_of_their_mean_size": 22.6}}}, {"quantity": "the film's gap, in eV", "methods_and_checks": ["Single points, in VASP unless another code is named, on r²SCAN+rVV10 structures that the learned potential PET-MAD searched, at 0 K with static nuclei. One-shot HSE06 is HSE06's energy and levels on r²SCAN+rVV10's orbitals, without self-consistency. The crystals' ionisation energies in HSE06, one-shot or self-consistent, against 9 from photoemission on oxides and GaN: 7% off on average (our mark is 10%), and 3 are too large in size; the changes between them are 71% off (mark 50%), and 24 of 27 go the right way. This missed our marks. A search with twice the effort, from another seed, found a lower form, by over 0.02 J/m², in 0 of 40 bare films that keep their phase. The largest gain was 0.00 J/m², or 0% of their mean surface energy. The records give the forms so found, but a film with no such start may have missed as much. One-shot gaps are wider than self-consistent ones by 10% in TiO2, 32% in CeO2, and within 5% of them in our other compounds that had both."], "members": [{"member": "HfO2", "note": "A film that we count as having left this phase is 0.06 J/m² lower in r²SCAN+rVV10.", "r²SCAN+rVV10": 4.95, "one-shot HSE06": 6.15}, {"member": "ZrO2", "r²SCAN+rVV10": 4.47, "one-shot HSE06": 5.68}, {"member": "Hf0.5Zr0.5O2", "note": "A film that we count as having left this phase is 0.01 J/m² lower in r²SCAN+rVV10.", "r²SCAN+rVV10": 4.57, "one-shot HSE06": 5.82}], "agreement": {"margin": 0.05, "one-shot HSE06 against r²SCAN+rVV10": {"on_each_member's_sign": {"agree": 3, "disagree": 0}, "on_each_pair's_order": {"agree": 3, "disagree": 0}, "mean_difference": 1.22, "mean_absolute_difference_as_percent_of_the_mean_size": 26.2, "mean_absolute_difference_in_changes_between_members_as_percent_of_their_mean_size": 10.4}}}, {"quantity": "the crystal's ionisation energy through the film's faces, as their mean, in eV", "methods_and_checks": ["Single points, in VASP unless another code is named, on r²SCAN+rVV10 structures that the learned potential PET-MAD searched, at 0 K with static nuclei. One-shot HSE06 is HSE06's energy and levels on r²SCAN+rVV10's orbitals, without self-consistency. The crystals' ionisation energies in HSE06, one-shot or self-consistent, against 9 from photoemission on oxides and GaN: 7% off on average (our mark is 10%), and 3 are too large in size; the changes between them are 71% off (mark 50%), and 24 of 27 go the right way. This missed our marks. A search with twice the effort, from another seed, found a lower form, by over 0.02 J/m², in 0 of 40 bare films that keep their phase. The largest gain was 0.00 J/m², or 0% of their mean surface energy. The records give the forms so found, but a film with no such start may have missed as much. One-shot gaps are wider than self-consistent ones by 10% in TiO2, 32% in CeO2, and within 5% of them in our other compounds that had both."], "members": [{"member": "HfO2", "note": "A film that we count as having left this phase is 0.06 J/m² lower in r²SCAN+rVV10.", "r²SCAN+rVV10": 7.59, "one-shot HSE06": 8.3}, {"member": "ZrO2", "r²SCAN+rVV10": 7.53, "one-shot HSE06": 8.25}, {"member": "Hf0.5Zr0.5O2", "note": "A film that we count as having left this phase is 0.01 J/m² lower in r²SCAN+rVV10.", "r²SCAN+rVV10": 7.57, "one-shot HSE06": 8.27}], "agreement": {"margin": 0.05, "one-shot HSE06 against r²SCAN+rVV10": {"on_each_member's_sign": {"agree": 3, "disagree": 0}, "on_each_pair's_order": {"agree": 0, "disagree": 0, "too_close_to_tell": 3}, "mean_difference": 0.71, "mean_absolute_difference_as_percent_of_the_mean_size": 9.4, "mean_absolute_difference_in_changes_between_members_as_percent_of_their_mean_size": null}}}, {"quantity": "the mean surface stress, in N/m", "methods_and_checks": ["Single points, in VASP unless another code is named, on r²SCAN+rVV10 structures that the learned potential PET-MAD searched, at 0 K with static nuclei. One-shot HSE06 is HSE06's energy and levels on r²SCAN+rVV10's orbitals, without self-consistency. It hasn't been checked against measurements. A search with twice the effort, from another seed, found a lower form, by over 0.02 J/m², in 0 of 40 bare films that keep their phase. The largest gain was 0.00 J/m², or 0% of their mean surface energy. The records give the forms so found, but a film with no such start may have missed as much."], "members": [{"member": "HfO2", "note": "A film that we count as having left this phase is 0.06 J/m² lower in r²SCAN+rVV10.", "r²SCAN+rVV10": 4.01}, {"member": "ZrO2", "r²SCAN+rVV10": 3.9}, {"member": "Hf0.5Zr0.5O2", "note": "A film that we count as having left this phase is 0.01 J/m² lower in r²SCAN+rVV10.", "r²SCAN+rVV10": 3.96}]}]}